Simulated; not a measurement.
{"formula": "Rh3Sn2Ge", "space_group": "Cmcm", "property": "relaxed structure and formation energy", "method": {"name": "r²SCAN", "program": "dft", "known_error": "On alloys and other crystals with few anions or none in our tests, it missed measured formation enthalpies by 0.05 eV per atom and volumes by 1.5% on average. Its competing phases and elements may have used any of our builds. Put on one zero, their energies agreed within 0.13 meV per atom in nine of ten, but about one magnetic run in fifty ended in another state."}, "notes": ["A learned potential took the relaxation's first steps, and DFT finished it. No distortion of lower symmetry was looked for, except any that an order of spins or orbitals brings, so the crystal may be unstable against one.", "The values with spin–orbit coupling rest on a further run, with no atom moved. All the others leave it out.", "The hull is built from a list of measured and predicted phases of these elements, in the same method. Most of those were relaxed by a learned potential and then loosely by DFT, which in a few left the potential's cell as it was.", "In our tests the cohesive energies of 22 transition metals missed by 0.4 eV per atom on average, and a compound carries its elements' errors in proportion.", "The states at the Fermi level are averaged over about 0.1 eV.", "A label such as Rh1 counts that element's sites, in the structure's order.", "The formation energy is relative to fcc Rh, grey Sn and diamond Ge.", "Our list of phases has no other structure of this formula, so none was compared.", "r²SCAN puts grey tin, the reference for Sn, about 0.1 eV per atom too far below white tin, the metal (against the real difference in Mehl et al., arXiv:2010.07168). So a metal's formation energy can be about 0.1 eV too high for each Sn atom, as our fit to measured intermetallics also finds, with a wide scatter. That changes its energy above the hull only where elemental Sn is a competing phase."], "values": {"formation_energy_eV_per_atom": -0.515, "energy_above_hull_meV_per_atom": 16, "cohesive_energy_eV_per_atom": 4.97, "band_gap_eV": 0.0, "states_at_fermi_level_per_eV_per_atom": 0.36, "unenhanced_sommerfeld_coefficient_mJ_per_K2_per_mol_of_atoms": 0.84, "density_g_per_cm3": 9.67, "volume_Å3_per_atom": 17.71, "magnetic_order": "none", "formation_energy_with_spin_orbit_eV_per_atom": -0.51, "band_gap_with_spin_orbit_eV": 0.0, "states_at_fermi_level_with_spin_orbit_per_eV_per_atom": 0.36, "dimensions_of_bonding": 3, "is_polar": false, "nearest_neighbours_Å": {"Rh–Ge": 2.46, "Rh–Sn": 2.7}, "neighbours": {"Rh1": "2 Ge at 2.47 Å, 4 Sn at 2.70 Å and 2 Rh at 2.85 Å", "Rh2": "2 Ge at 2.46 Å, 4 Sn (2 at 2.70 and 2 at 2.72 Å) and 2 Rh at 2.85 Å", "Sn": "6 Rh (4 at 2.70 and 2 at 2.72 Å) [distorted trigonal prism]", "Ge": "6 Rh (4 at 2.46 and 2 at 2.47 Å) [distorted trigonal prism]"}, "shortest_distances_of_other_pairs_Å": {"Sn–Sn": 3.49, "Sn–Ge": 3.66, "Ge–Ge": 3.78}, "lowest_mixture_of_other_formulas": [{"formula": "Rh2SnGe", "space_group": "P2_1/c", "share_of_atoms": 0.667, "formation_energy_eV_per_atom": -0.553, "structure_is_from": "Alexandria"}, {"formula": "RhSn", "space_group": "Pnma", "share_of_atoms": 0.333, "formation_energy_eV_per_atom": -0.488, "structure_is_by_analogy": true}], "energy_above_that_mixture_meV_per_atom": 16}, "structure": {"cell": {"a": 11.429, "b": 6.518, "c": 5.706}, "sites": [["Rh", "4a", 0, 0, 0], ["Rh", "8e", 0.3616, 0, 0], ["Sn", "8g", 0.1799, 0.1562, 0.25], ["Ge", "4c", 0, 0.6901, 0.25]], "relaxed_in": "r²SCAN", "before_relaxation": {"source": "a calculated one from the Open Quantum Materials Database", "space_group": "Cmcm", "cell": {"a": 11.513, "b": 6.604, "c": 5.748}, "sites": [["Rh", "4a", 0, 0, 0], ["Rh", "8e", 0.362, 0, 0], ["Sn", "8g", 0.1801, 0.1569, 0.25], ["Ge", "4c", 0, 0.6917, 0.25]]}}, "notes_on_the_results": {"notes": ["The RhSn in the mixture lies 27 meV per atom below a measured form, which is in space group P2_13 (COD 1538742).", "The relaxed crystal is itself among the listed phases, one from OQMD.", "No lower state came from starting with parallel spins."]}, "run_times": {"relaxation_and_ground_state": ["The learned potential PET-MAD, first guess at the structure, which DFT may not use (12 atoms): 8 s on 4 vCPUs (AMD EPYC).", "r²SCAN single point, 4 runs (12 atoms): from 13 s (144 k-points, light settings) to 26 s (48 k-points, spin-polarised) on 4 vCPUs (Intel Xeon), summing to 86 s.", "r²SCAN single point (12 atoms, 432 k-points): 5 s on 16 vCPUs (AMD EPYC).", "r²SCAN relaxation, 2 runs (12 atoms, 5 steps): 10 s (432 k-points) and 15 s (192 k-points) on 16 vCPUs.", "r²SCAN single point with band energies (12 atoms, 216 k-points, bands at 185 k-points): 14 s on 16 vCPUs (Intel Xeon).", "r²SCAN single point with density of states (12 atoms, 90 k-points, 720-point k-mesh for the density of states): 6 s on 16 vCPUs (AMD EPYC).", "r²SCAN+SOC single point with density of states (12 atoms, 90 k-points, 720-point k-mesh for the density of states): 20 s on 16 vCPUs (AMD EPYC).", "Together these used 25 vCPU-minutes."]}}